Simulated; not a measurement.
{"material": "amorphous Si₆₅Al₁₈Ti₁₁Zr₆ oxide", "nominal_atomic_percent": {"Al": 6.19, "O": 65.64, "Si": 22.34, "Ti": 3.78, "Zr": 2.06}, "how_its_cells_were_made": "The learned potential PET-MAD-S 1.6 cooled 6 melts of about 98 atoms (starting temperature 3800 to 4400 K) at 83 to 97 K/ps, with its pressure corrected to DFT's, to 45% of their starting temperature, and then to 300 K in a few ps. VASP, in r²SCAN+rVV10 without spin, then relaxed each glass's atoms and volume at 0 K. Springs kept the hot anions from pairing. So fast a quench leaves more disorder than a real glass has, and the composition may really crystallise or unmix.", "cell": "Number 1 of 6. One cell's values scatter about the glass's.", "atoms_in_the_cell": {"Al": 6, "O": 65, "Si": 22, "Ti": 4, "Zr": 2}, "structure": {"method": "A learned potential's quench, last relaxed in r²SCAN+rVV10 by our DFT code.", "cubic_cell_side_angstrom": 11.091, "positions_angstrom": {"Al": [[1.68, 0.34, 1.4], [3.13, 4.41, 6.02], [5.83, 8.15, 6.11], [10.13, 2.09, 1.66], [7.63, 6.94, 4.36], [3.42, 2.69, 8.29]], "O": [[4.04, 9.83, 9.54], [8.13, 7.67, 2.91], [5.73, 5.59, 9.31], [0.73, 1.82, 1.44], [5.72, 7.25, 7.6], [4.43, 5.26, 0.47], [10.72, 3.9, 9.66], [7.51, 4.99, 7.03], [7.13, 10.79, 8.43], [4.52, 1.23, 4.56], [8.91, 3.27, 5.68], [1.39, 4.81, 2.22], [8.28, 10.62, 6.17], [8.07, 9.24, 0.72], [0.85, 9.9, 1.29], [5.74, 9.85, 6.28], [5.28, 0.9, 10.48], [10.08, 8.1, 4.97], [2.3, 0.76, 3.15], [5.84, 7.1, 4.58], [1.96, 4.23, 10.64], [3.73, 5.38, 4.68], [3.33, 1.04, 8.68], [9.9, 7.37, 7.62], [6.68, 1.28, 1.87], [10.36, 5.52, 0.75], [9.35, 1.1, 7.98], [6.22, 1.3, 6.61], [2.84, 10.37, 5.31], [1.99, 3.47, 5.01], [3.66, 5.5, 7.36], [1.81, 8.47, 7.07], [10.36, 1.15, 5.47], [3.88, 7.96, 5.54], [1.18, 7.24, 1.22], [5.9, 8.51, 1.84], [7.95, 5.29, 4.44], [9.26, 0.63, 1.86], [1.55, 8.23, 4.43], [7.66, 7.89, 5.95], [2.87, 0.39, 0.18], [6.23, 3.41, 5.19], [9.28, 3.23, 0.7], [0.67, 6.28, 5.9], [4.33, 3.5, 9.5], [4.1, 10.02, 3.01], [10.33, 8.23, 10.93], [9.33, 10.28, 9.76], [3.23, 3.1, 2.03], [6.41, 3.63, 0.01], [8.05, 7.98, 9.48], [8.53, 5.18, 9.96], [1.87, 3.5, 8.08], [1.66, 8.65, 10.13], [10.53, 10.0, 6.92], [3.71, 7.24, 9.39], [1.06, 5.89, 8.78], [10.44, 2.74, 3.4], [3.6, 8.59, 0.69], [4.1, 2.93, 6.6], [8.15, 1.49, 4.03], [7.48, 10.19, 3.11], [10.89, 6.41, 3.3], [8.03, 1.44, 10.23], [3.8, 7.37, 2.92]], "Si": [[3.5, 0.06, 4.02], [1.13, 4.32, 9.25], [7.6, 4.24, 5.6], [8.45, 0.37, 9.14], [4.57, 6.38, 8.34], [0.34, 6.01, 1.83], [4.25, 6.82, 4.35], [6.76, 10.9, 6.86], [7.44, 8.88, 2.14], [9.47, 2.22, 4.61], [3.28, 8.58, 10.19], [0.72, 8.59, 0.38], [8.93, 8.89, 10.5], [0.29, 7.21, 4.6], [2.47, 8.84, 5.64], [5.23, 4.44, 10.41], [3.83, 0.3, 10.0], [7.9, 0.6, 2.69], [4.34, 8.68, 2.1], [9.73, 0.27, 6.65], [5.27, 2.2, 5.67], [9.68, 4.43, 10.82]], "Ti": [[9.3, 8.66, 6.45], [6.58, 1.83, 0.15], [2.89, 4.5, 1.05], [0.65, 7.09, 7.55]], "Zr": [[1.6, 2.85, 3.25], [7.68, 6.24, 8.58]]}}, "density": {"method": "The volume that VASP's r²SCAN+rVV10 gave after the learned potential's quench.", "known_error": "It was 4% from the measured density (root mean square) in 45 oxide glasses and dense films.", "g_per_cm3": 2.67}, "thermal_conductivity": {"method": "Calculated by the harmonic theory of Allen and Feldman, in r²SCAN+rVV10 without spin, by our plane-wave PAW DFT code. That relaxed the cell's atoms again at its volume, to 0.003 eV/Å, and found its force constants by perturbation theory, at 500 eV and Γ. They were interpolated to 4×4×4 wavevectors, with the long-ranged forces of the Born charges. A mode's diffusivity sums its couplings to the others by the heat flux, and we gave that sum's delta function a Gaussian's standard deviation of 1.5 meV, which is four spacings of the lower half of the modes. The modes have Bose–Einstein statistics, and the structure is frozen at every temperature. Anharmonicity, the long free paths of sound waves, any electrons' heat and a film's interfaces are left out.", "known_error": "It usually reads low, and it failed its check on films. For about 55 bulk oxide glasses at room temperature, it gave a median 0.8 of the measured value, and 0.65 to 1.1 for eight in ten. About a quarter of those were measured as diffusivities, which we multiplied by our own heat capacities. For 19 oxide and nitride films the median was 0.8 too, but that range was 0.5 to 1.6, and it predicted the changes between one laboratory's films no better than assuming none. In–Zn and In–Ga–Zn oxides read 0.45 to 0.75, and no oxide of Hf or Zr could be checked. Other temperatures are nearly unchecked, and the cold values can be much lower still, as Si₃N₄'s was at 100 K.", "cautions": ["Some of these results are doubtful; see the notes after them."], "at_300_k_w_per_m_k": 0.856, "along_x_y_and_z_at_300_k_w_per_m_k": [0.758, 0.915, 0.895], "by_temperature_w_per_m_k": {"100 K": 0.432, "150 K": 0.596, "200 K": 0.71, "250 K": 0.793, "300 K": 0.856, "400 K": 0.943, "500 K": 0.999, "600 K": 1.03}, "notes_on_the_results": {"cautions": ["In this cell, some interpolated modes away from Γ are imaginary, and are left out."]}}, "dielectric_response": {"method": "Perturbation theory in r²SCAN+rVV10 by our DFT code, on a shifted 2×2×2 mesh, with the ions' part from the harmonic modes at Γ. One soft mode can dominate that part in a cell.", "known_error": "These weren't themselves checked against measurements. In 356 oxide cells both constants were a median 2% above those of a method in VASP, whose static constant erred by about 25% against measured oxides. That one was 1.6 to 1.8 times too high for five of nine films with much La or Zr, and only 0.4 to 0.6 of the four highest measured constants, those of Nb₂O₅, SrTa₂O₆, LaLuO₃ and a bismuth borate.", "electronic_dielectric_constant": 2.58, "static_dielectric_constant": 5.92, "mean_born_charges_e": {"Al": 2.78, "O": -1.75, "Si": 3.35, "Ti": 3.64, "Zr": 4.52}}, "run_times": ["r²SCAN+rVV10 relaxation, perturbation theory with a field and Allen–Feldman sums in our DFT code (99 atoms): 431 s on 16 vCPUs (AMD EPYC)."]}